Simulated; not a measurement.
{"formula": "MoFeNiPt", "space_group": "I-4m2", "property": "magnetic ground state among collinear orders", "method": {"name": "r²SCAN", "program": "dft", "known_error": "On metals of V to Ni other than oxides and halides in our tests, it told rightly whether a magnet has a net moment or is an antiferromagnet in 82 of 96, made strong magnets' net moments 14% too large on average, and gave moments to 13 of 22 that have no magnetic order. Its competing phases and elements may have used any of our builds. Put on one zero, their energies agreed within 0.13 meV per atom in nine of ten, but about one magnetic run in fifty ended in another state."}, "notes": ["The moments are spins alone, and a site's is that within a sphere whose radius is about 0.4 of its atom's shortest bond.", "The values with spin–orbit coupling rest on a further run, with no atom moved and the spins started along c. All the others leave it out.", "Moments that are too large can reverse the polarisation's sign, as they do in iron.", "r²SCAN puts the magnetic metals Cr, Fe and Co too low in energy beside many of their compounds, so one that has been made can seem unstable, most of all where that element is among its competing phases.", "In our tests r²SCAN made most magnetic metals' net moments too large, a few by over half. A weak moment can be several times too large, and even a large one may not be real."], "caution": "Some of these results are doubtful; see the notes after them.", "structure": {"cell": {"a": 3.675, "c": 7.841}, "sites": [["Mo", "2a", 0, 0, 0], ["Fe", "2b", 0, 0, 0.5], ["Ni", "2c", 0, 0.5, 0.25], ["Pt", "2d", 0, 0.5, 0.75]], "relaxed_in": "r²SCAN", "starting_structure": "a calculated one from the Alexandria database"}, "values": {"magnetic_order": "ferromagnetic", "kind_of_order_is_decided_in_this_method": true, "net_moment_μB_per_formula_unit": 2.44, "magnetisation_T": 0.54, "site_moments_μB": {"Mo": -0.47, "Fe": 2.83, "Ni": 0.29}, "spin_polarisation_at_fermi_level_percent": -5, "with_spin_orbit": {"sizes_of_spin_moments_μB": {"Mo": 0.45, "Fe": 2.83, "Ni": 0.29}, "net_spin_moment_μB_per_formula_unit": 2.45}, "without_it_on_the_same_k_points": {"sizes_of_spin_moments_μB": {"Mo": 0.46, "Fe": 2.83, "Ni": 0.29}, "net_spin_moment_μB_per_formula_unit": 2.45}, "list_of_orders": [{"order": "parallel spins", "energy_meV_per_magnetic_atom": 0}, {"order": "spins opposed in 1/4 of the Fe–Fe pairs at 3.68 Å and 1/4 at 4.70 Å", "energy_meV_per_magnetic_atom": 13.4}, {"order": "spins opposed in half of the Fe–Fe pairs at 3.68 Å and 1/4 at 4.70 Å", "energy_meV_per_magnetic_atom": 37}, {"order": "spins opposed in half of the Fe–Fe pairs at 3.68 Å and half at 4.70 Å", "energy_meV_per_magnetic_atom": 82}, {"order": "spins opposed in all of the Fe–Fe pairs at 3.68 Å and half at 4.70 Å", "energy_meV_per_magnetic_atom": 103}]}, "ground_state": {"method": "r²SCAN", "program": "dft", "energy_above_hull_meV_per_atom": 110}, "notes_on_the_results": {"notes": ["By their coarse meshes of k-points, the list's energies can be several meV off.", "The polarisation is averaged over about 0.1 eV, and is negative since it favours the minority spin.", "The opposed moments on Mo are too small to count in the order's name, and over 0.5 μB they would make it ferrimagnetic.", "This is the lowest state found from nine collinear starts. The list's distances and energies, per Fe, are from rougher runs with fewer k-points, on the structure relaxed from parallel spins. With the two compared states relaxed and with the full k-points, the best other state lies 12.3 meV per Fe higher. The best other state turns over less often than the simplest orders do, as with two layers up and two down, or unevenly, as with one spin in four. Against parallel spins, the lowest of the simplest lies at +81 meV per Fe with the full k-points. The list leaves out further states, from +88 up."]}}